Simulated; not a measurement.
{"formula": "BeSe", "space_group": "F-43m", "property": "point defect", "of": {"defect": "Ga on Be's site"}, "method": {"name": "DD-RSH-CAM supercell at one k-point, with the atoms held where r²SCAN left them after a search in PBEsol, and corrected for its size", "program": "VASP 6.6.1, with our DFT code for the band gap and the permittivities, and pydefect 0.10.1 for the correction", "known_error": "Seventeen donors' levels were 0.19 eV from measured ones on average, but the six deeper than 0.1 eV were 0.4 off and the worst 1.7."}, "notes": ["Charges from +1 to −1 were calculated, in a supercell of 54 atoms whose images lie 11.0 Å apart. There, at one mean-value k-point, away from Γ, VASP relaxed ten defect structures with PBEsol, and then, with r²SCAN, the best at each charge that the defect held. A relaxation stops, often at its first step in the second functional, once it is predicted to gain under 4 meV more in the first or 8 meV in the second, and that gain is counted. One that runs out of steps may have up to 50 meV left. The size correction (after Kumagai and Oba) uses a static permittivity of 7.5.", "VASP then ran DD-RSH-CAM on four of the defect's structures and on the perfect cell, with the atoms held. Those are the states that were stable in r²SCAN or might become so, and the hybrid hasn't tested any other charge. The valence-band top is the perfect cell's highest level, moved by r²SCAN's step from its k-point to the true top, and the gap of 4.0 eV is DD-RSH-CAM's by our DFT code. DD-RSH-CAM's share of exact exchange falls from 100% at short range to 18% at long range, which is the inverse of the crystal's electronic permittivity, and is half way between at 0.4 Å.", "Only the nearest neighbours are listed, so longer bonds may be left out.", "The remaining notes are on the crystal's structure and ground state.", "The gap in r²SCAN is typically 20 to 30% too narrow, by our tests."], "caution": "Some of these results are doubtful; see the notes after them.", "values": {"host_band_gap_eV": 3.96, "stable_charges": null, "transition_levels": [{"charges": "+1/-1", "above_valence_band_eV": null, "below_conduction_band_eV": null}]}, "structure": {"cell": {"a": 5.162}, "sites": [["Be", "4a", 0, 0, 0], ["Se", "4c", 0.25, 0.25, 0.25]], "relaxed_in": "r²SCAN", "starting_structure": "a calculated one from the Materials Project"}, "ground_state": {"method": "r²SCAN", "program": "our DFT code", "energy_above_hull_meV_per_atom": 0, "magnetic_order": "none"}, "notes_on_the_results": {"notes": ["As the Fermi level rises through the gap, the defect's charge seems to go from +1 to −1. (+1/−1) isn't settled: at a charge of 0, the study in r²SCAN, with self-interaction taken out, traps its electron, and the hybrid binds it less than that study does, and by under 0.6 eV if at all, on a structure from that study. Whatever that state's energy, the charges +1 and −1 cross 3.62 eV above the valence-band top and 0.35 eV below the conduction-band bottom, so the donor level is at least that deep. The charge of −1 may not be stable at all, since the state at a charge of 0 may lie lower.", "Counting from the valence-band top, the study from r²SCAN's energies, in HSE06's gap of 3.5 eV, has (+1/0) at 2.78 eV. That puts (+1/0) 0.71 eV below HSE06's conduction-band bottom. That study's energy at a charge of 0 isn't plain r²SCAN's, whose self-interaction tends to spread a carrier. The trapped electron's energy is taken from its orbital, as calculated in the same structure without that carrier. Not all of that study's levels are settled.", "At a charge of +1, it has 4 Se at 2.38 Å, where Be had 4 Se at 2.24 Å. At a charge of −1, it has 3 Se at 2.46 Å and 3 Be at 2.63 Å, where Be had 4 Se at 2.24 Å, and lies 1.4 Å off the site.", "With self-interaction taken out, the study in r²SCAN traps an electron 0.71 eV from the conduction-band bottom, at a charge of 0. Methods can differ by half an eV or more on such a carrier, even on one structure.", "These further numbers aren't settled. A state at a charge of 0 isn't counted, since a carrier is bound less than in r²SCAN with its self-interaction taken out. If it is counted, then by DD-RSH-CAM's own states, at +1, 0 and −1, the metastable (+1/0) lies 0.27 eV below the conduction-band bottom.", "No starting structure put a second electron into the first one's distortion, so a state with two may lie lower than any here, which would deepen its level or add one."]}, "run_times": {"this_property": ["Our DFT code, r²SCAN DFPT permittivity and Born charges with their ground state (2 atoms, 7×7×7 k-mesh, 7×7×7 k-mesh for the density and further k-points of its own for the field's response): 6 s on 4 vCPUs (Intel Xeon 6975P-C).", "Our DFT code, RPA@r²SCAN dielectric matrix at one q-point with its ground state (2 atoms, 16 k-points, 309 empty bands, 150 eV screening cutoff): 3 s on 4 vCPUs (Intel Xeon).", "Our DFT code, DD-RSH-CAM single point (2 atoms, 5×5×5 k-mesh): 3 s on 16 vCPUs (AMD EPYC).", "Our DFT code, DD-RSH-CAM's screened stand-in single point with band energies (2 atoms, 5×5×5 k-mesh, bands at 2 k-points): 6 s on 16 vCPUs (AMD EPYC).", "Our DFT code, r²SCAN single point (2 atoms, 7×7×7 k-mesh): 6 s on 4 vCPUs (Intel Xeon).", "Our DFT code, HSE06 single point with band energies (2 atoms, 5×5×5 k-mesh, bands at 2 k-points): 7 s on 16 vCPUs (Intel Xeon).", "Our DFT code, r²SCAN single point with band energies (2 atoms, 8×8×8 k-mesh, bands at 4 k-points): 5 s on 4 vCPUs (Intel Xeon).", "Our DFT code, r²SCAN DFPT Γ-point phonons, permittivity and Born charges with their ground state (2 atoms, 7×7×7 k-mesh, 7×7×7 k-mesh for the density and further k-points of its own for the field's response): 4 s on 4 vCPUs (AMD EPYC).", "pydefect, finite-size charge corrections, 16 runs: 2 to 3 s each on 4 vCPUs (AMD EPYC), summing to 36 s.", "Its runs, timed or not, include those on the perfect crystal, and the semilocal search for the defect's structures."]}}